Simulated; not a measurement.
{"formula": "Ti2MnB2", "space_group": "P4/mbm", "property": "relaxed structure and formation energy", "method": {"name": "r²SCAN", "program": "dft", "known_error": "On alloys and other crystals with few anions or none in our tests, it missed measured formation enthalpies by 0.05 eV per atom and volumes by 1.5% on average. Its competing phases and elements may have used any of our builds. Put on one zero, their energies agreed within 0.13 meV per atom in nine of ten, but about one magnetic run in fifty ended in another state."}, "notes": ["A learned potential took the relaxation's first steps, and DFT finished it. No distortion of lower symmetry was looked for, except any that an order of spins or orbitals brings, so the crystal may be unstable against one.", "In our tests the cohesive energies of 22 transition metals missed by 0.4 eV per atom on average, and a compound carries its elements' errors in proportion.", "The states at the Fermi level are averaged over about 0.1 eV.", "Our list of phases has no other structure of this formula, so none was compared."], "values": {"formation_energy_eV_per_atom": -0.748, "energy_above_hull_meV_per_atom": 0, "cohesive_energy_eV_per_atom": 5.74, "band_gap_eV": 0.0, "states_at_fermi_level_per_eV_per_atom": 0.26, "unenhanced_sommerfeld_coefficient_mJ_per_K2_per_mol_of_atoms": 0.61, "density_g_per_cm3": 5.54, "volume_Å3_per_atom": 10.33, "magnetic_order": "none", "dimensions_of_bonding": 3, "is_polar": false, "nearest_neighbours_Å": {"B–B": 1.78, "Ti–B": 2.3, "Mn–B": 2.33}, "neighbours": {"Ti": "6 B (2 at 2.30 and 4 at 2.33 Å), 4 Mn at 2.62 Å and 7 Ti (1 at 2.97, 4 at 2.98 and 2 at 3.12 Å)", "Mn": "4 B at 2.33 Å and 8 Ti at 2.62 Å", "B": "1 B at 1.78 Å, 6 Ti (2 at 2.30 and 4 at 2.33 Å) and 2 Mn at 2.33 Å"}, "shortest_distances_of_other_pairs_Å": {"Mn–Mn": 3.12}, "lowest_mixture_of_other_formulas": [{"formula": "Ti3B4", "space_group": "Immm", "share_of_atoms": 0.7, "formation_energy_eV_per_atom": -0.993, "structure_is_from": "the Materials Project"}, {"formula": "TiMn2", "space_group": "P6_3/mmc", "share_of_atoms": 0.3, "formation_energy_eV_per_atom": -0.134, "structure_is_from": "the Materials Project"}], "energy_above_that_mixture_meV_per_atom": -13}, "structure": {"cell": {"a": 5.752, "c": 3.123}, "sites": [["Ti", "4g", 0.1828, 0.6828, 0], ["Mn", "2b", 0, 0, 0.5], ["B", "4h", 0.3907, 0.8907, 0.5]], "relaxed_in": "r²SCAN", "before_relaxation": {"source": "a calculated one, made by putting other elements into a structure from the Materials Project or the Crystallography Open Database and relaxing it with the learned potential PET-OMat", "space_group": "P4/mbm", "cell": {"a": 5.765, "c": 3.141}, "sites": [["Ti", "4g", 0.1822, 0.6822, 0], ["Mn", "2b", 0, 0, 0.5], ["B", "4h", 0.3902, 0.8902, 0.5]]}}, "notes_on_the_results": {"notes": ["The hull is built from a list of measured and predicted phases of these elements, in the same method. Most of those were relaxed by a learned potential and then loosely by DFT, which in a few left the potential's cell as it was. Where a further search of such a phase's structure and magnetic order ended lower and lowers the hull, that result counts.", "The formation energy is relative to ω-Ti (lower in r²SCAN than its usual form), antiferromagnetic δ-Mn (lower in r²SCAN than its usual form) and α-rhombohedral B.", "The relaxed crystal is itself among the listed phases, one built by analogy with a form of Ti₂ReB₂.", "No lower state came from starting with parallel or opposed spins.", "Its electrons could fill whole bands, but these overlap the next by at least 1.76 eV."]}, "run_times": {"relaxation_and_ground_state": ["The learned potential PET-OMat, first guess at the structure, which DFT may not use (10 atoms): 9 s on 4 vCPUs (Intel Xeon).", "r²SCAN single point, 10 runs (10 atoms): from 8 s (80 k-points, spin-polarised) to 19 s (384 k-points, spin-polarised, light settings) on 4 vCPUs (AMD EPYC), summing to 2.0 min.", "r²SCAN single point, 5 runs (20 atoms, spin-polarised, light settings): from 11 s (200 k-points) to 17 s (224 k-points) on 16 vCPUs (AMD EPYC), summing to 67 s.", "r²SCAN relaxation (10 atoms, 350 k-points, 6 steps): 15 s on 4 vCPUs (AMD EPYC).", "r²SCAN relaxation, 3 runs (spin-polarised): from 14 s (10 atoms, 288 k-points, 8 steps) to 36 s (20 atoms, 144 k-points, 9 steps) on 16 vCPUs (AMD EPYC), summing to 67 s.", "r²SCAN single point (10 atoms, 384 k-points, spin-polarised, light settings): 29 s on 4 vCPUs (AMD EPYC).", "r²SCAN single point, 2 runs (20 atoms, 192 k-points, spin-polarised, light settings): 36 to 64 s each on 16 vCPUs (AMD EPYC).", "r²SCAN relaxation (20 atoms, 144 k-points, spin-polarised, 9 steps): 3.4 min on 16 vCPUs (AMD EPYC).", "r²SCAN single point with band energies (10 atoms, 400 k-points, bands at 213 k-points): 9 s on 16 vCPUs (AMD EPYC).", "Together these used 2.2 vCPU-hours."]}}